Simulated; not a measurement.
{"formula": "PuHI2", "space_group": "R3m", "property": "refractive index and optical absorption", "method": {"name": "r²SCAN+rVV10 by independent particles, moved to HSE06's gap, without excitons, local fields, phonons or spin–orbit coupling", "program": "dft", "known_error": "We have no test on magnets, and in our tests on 54 other crystals with direct gaps over 1.2 eV, it missed the refractive index measured below the gap by 3% on average."}, "notes": ["Spin–orbit coupling, which is left out, splits a partly filled f shell, and may change the gap and this spectrum markedly.", "The onsets share the error of HSE06's gap. We have no test on such magnets, and in our tests on four magnetic dioxides of actinides HSE06 missed the measured gap by 0.3 eV on average.", "The remaining notes are on the crystal's structure and ground state.", "A partly filled 5f shell has several states in r²SCAN, and a calculation can end in one that is up to 0.1 eV per atom above the lowest, with another gap and another ranking of the magnetic orders.", "r²SCAN puts the filled 5f levels of plutonium too high and the empty ones too low, so the real gap may be much wider than r²SCAN's, as it was by 1.5 to 2 eV in our tests of three dioxides.", "With spin–orbit coupling a gap in r²SCAN+rVV10 is usually too narrow, so it needn't be nearer the real one than the gap without.", "r²SCAN+rVV10 can choose the wrong magnetic order, or give one to a crystal that really has none."], "caution": "Some of these results are doubtful; see the notes after them.", "values": {"refractive_index_at_long_wavelengths": 2.19, "electronic_permittivity": 4.78, "refractive_index_at_589_nm": 2.27, "refractive_index_at_589_nm_by_polarisation": {"across c": 2.28, "along c": 2.23}, "birefringence_at_long_wavelengths": 0.044, "birefringence_at_589_nm": 0.088, "abbe_number": 16, "onset_of_direct_absorption_at_1_per_μm_eV": 2.97, "onset_above_band_gap_eV": 0.15, "onset_of_direct_absorption_at_10_per_μm_eV": 3.01, "direct_absorption_at_589_nm_per_μm": 0, "efficiency_of_an_ideal_solar_cell_0.5_μm_thick_by_direct_absorption_percent": 4.1}, "structure": {"cell": {"a": 4.068, "c": 23.235}, "sites": [["Pu", "3a", 0, 0, 0], ["H", "3a", 0, 0, 0.3333], ["I", "3a", 0, 0, 0.5741], ["I", "3a", 0, 0, 0.7591]], "relaxed_in": "r²SCAN+rVV10", "starting_structure": "a calculated one from the Alexandria database"}, "ground_state": {"method": "r²SCAN+rVV10", "program": "dft", "energy_above_hull_meV_per_atom": 0, "magnetic_order": "antiferromagnetic"}, "notes_on_the_results": {"notes": ["Every transition is moved up by 2.29 eV, which makes the least direct gap 2.97 eV, as in HSE06. The band gap in HSE06 is 2.82 eV, and without phonons nothing is absorbed between the two.", "The transition across r²SCAN+rVV10's least direct gap is weak: its Kane energy 2|p|²/m is 0.02 eV, as a mean over polarisations (0.04 across c and 0.00 along c). No transition at that point up to 3.0 eV higher has a mean Kane energy of 1 eV. But absorption is strong just above that gap, so the transition across the least direct gap doesn't describe the edge.", "Some polarisation reaches 1 per μm at 2.97 eV, and at 3.20 eV all of them do, a spread of 0.23 eV. By axis, it is first reached at 2.97 eV across c and 3.20 eV along c.", "Up to 10 eV, the mean ε₂, smoothed by 0.1 eV, has peaks of 1.5 at 3.2 eV, 0.62 at 4.2 eV, 2.1 at 5.5 eV and 8.7 at 9.4 eV.", "Sunlight (AM1.5G) offers 3.0 mA/cm² above the band gap of 2.82 eV, of which a film 500 nm thick on a mirror, with no reflection at its front, absorbs 1.8 by direct transitions. With only the radiative loss of a perfect absorber with that gap, a film's efficiency would be 4.1%. That is as uncertain as the absorption near the edge.", "The shift exceeds the gap that it corrects, so the strength of the absorption near the edge is uncertain. Where that absorption is strong, the index is uncertain too, even at long wavelengths. In a magnet one shift for all transitions is crude, and those within an ion's own shell, which colour many such crystals, are missing. Its magnetic order, with its orbitals, has less symmetry than the given structure, and so adds to any difference between polarisations. Domains, or warmth, would average that part out. Local fields would lower the index and the absorption most for light polarised perpendicular to its layers. In our tests on four layered semiconductors, that index less the one within the layers was 0.2 to 0.6 too high, so a large birefringence may be half the real one, and a small one many times too small or of the wrong sign. With Pu, spin–orbit coupling could lower the edge by anything from almost nothing to about 1.2 eV, and no value from this spectrum is corrected for that. If p, d or f levels of Pu and I form a band edge, spin–orbit coupling mixes them, which can brighten a weak or forbidden transition, though not one that parity forbids, and can shrink the spread between polarisations. r²SCAN+rVV10 misplaces the f levels of Pu, so the transitions from or to them are unreliable.", "The order of its spins splits polarisations that the given structure makes alike, so the spread of the onsets is unsure, and the birefringence may owe something to that order.", "The remaining notes are on the crystal's structure and ground state.", "The ground state's moments on plutonium are the spins alone, without the orbital moments that spin–orbit coupling brings. The real moments on plutonium, and their order, may be quite different, or they may vanish.", "In its magnetic order, a distortion shifts atoms by up to 0.01 Å, which is averaged out in the structure that is given."]}, "run_times": {"this_property": ["HSE06 single point with band energies, 2 runs (8 atoms, 45 k-points, bands at 8 k-points, spin-polarised): 3.8 to 7.7 min each on 16 vCPUs (AMD EPYC).", "PBEsol+U single point, 2 runs (8 atoms, 12 k-points, spin-polarised): 8 to 18 s each on 4 vCPUs (Intel Xeon).", "PBEsol+U search for the lowest filling of the orbitals (8 atoms, 12 k-points, spin-polarised, light settings): 78 s on 4 vCPUs (Intel Xeon).", "r²SCAN+rVV10 single point with independent-particle optics, 2 runs (8 atoms, 168 k-points, spin-polarised): 1.9 min (1 k-point for the optics, 37 empty bands) and 5.5 min (65 empty bands, k·p interpolation between the k-points) on 16 vCPUs (AMD EPYC).", "Together these used 5.1 vCPU-hours."]}}